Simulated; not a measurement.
{"formula": "Cs2Rb3ReO6", "space_group": "C2/m", "property": "spin–orbit splittings at the band edges", "method": {"name": "r²SCAN with spin–orbit coupling", "program": "dft", "known_error": "In our tests on 11 semiconductors with no atom heavier than tellurium, r²SCAN's split-off energies were typically 5% under the measured ones (in Carrier and Wei, arXiv:cond-mat/0403409), while its gaps are usually too narrow, and its spin splittings have had only one test against measurement (Sakano et al., arXiv:1205.3005)."}, "notes": ["The bands, and so the gap, were made self-consistent with spin–orbit coupling, with no atom moved.", "The crystal has an inversion, which with time reversal keeps every level twofold, so no band's spins are split.", "Coordinates of k are in the reciprocal axes of the conventional cell.", "The remaining notes are on the crystal's structure and ground state.", "The gap in r²SCAN is typically 20 to 30% too narrow, by our tests."], "structure": {"cell": {"a": 6.651, "b": 11.599, "c": 6.648, "beta": 111.13}, "sites": [["Cs", "4g", 0, 0.3297, 0], ["Rb", "2a", 0, 0, 0], ["Rb", "4h", 0, 0.1666, 0.5], ["Re", "2d", 0, 0.5, 0.5], ["O", "4i", 0.3296, 0, 0.6767], ["O", "8j", 0.1802, 0.3846, 0.6776]], "relaxed_in": "r²SCAN", "starting_structure": "a calculated one from the Open Quantum Materials Database"}, "values": {"r²SCAN_gap_without_the_coupling_eV": 2.61, "r²SCAN_gap_with_the_coupling_eV": 2.57, "valence_top_at": "near k = (0.17, 0, 0.29)", "conduction_bottom_at": "zone-boundary point k = (0, 1, 0)", "valence_spin_splitting_meV": 0, "valence_spin_splitting_coefficient_α_eV_Å": 0, "conduction_spin_splitting_meV": 0, "conduction_spin_splitting_coefficient_α_eV_Å": 0}, "ground_state": {"method": "r²SCAN", "program": "dft", "energy_above_hull_meV_per_atom": 0, "magnetic_order": "none"}, "notes_on_the_results": {"notes": ["Without the coupling, neither edge is a threefold level that lies clear of the other bands, so no split-off energy is given."]}, "run_times": {"this_property": ["r²SCAN+SOC single point with band energies (12 atoms, 36 k-points, with a search for the band edges over many further k-points): 11 s on 16 vCPUs (Intel Xeon)."]}}